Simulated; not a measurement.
{"title": "CF₃I breaking its C–I bond, on bare amorphous Al₂O₃", "sort": "an etchant's dissociation", "process": "chemical etching, by neutral molecules or atoms in a vacuum, with no ions, light or solvent", "equation": "the surface + CF₃I(g) → CF₃ (on 1 O) + I (on 1 Al), with the surface's O50–Al88 and O56–Al88 formed, and O67–Al75 parted", "notation": "A star marks an atom that is bound to the rest of the solid, a dot a dangling bond, and (g) one molecule or atom in the gas.", "surface": "bare amorphous Al₂O₃.", "molecules": ["CF₃I, trifluoroiodomethane"], "series": [{"series": "A molecule breaks one of its bonds on a bare surface (the surface: bare amorphous Al₂O₃)", "what_changes": "the etchant", "here": "CF₃I"}, {"series": "A molecule breaks one of its bonds on a bare surface (the etchant: CF₃I)", "what_changes": "the surface and its site", "here": "bare amorphous Al₂O₃"}], "method": {"slab": "The slab was cut from a glass that the learned potential PET-MAD-S 1.6 quenched from the melt, and that r²SCAN+rVV10 relaxed to zero stress. Its lower part is held, and carries three split water molecules. That potential placed the water, and annealed the slab, and r²SCAN+rVV10 then chose among several forms. For this record DFT relaxed all but the 52 held atoms of the slab's 99 (Al₃₆H₆O₅₇), in a periodic cell of 10.36 by 10.70 Å at 90° (1.11 nm²) that is 27.5 Å high. The cell's sides and the held atoms' places were set beforehand, with our DFT code, another plane-wave PAW code.", "dft": "Plane-wave PAW DFT in VASP 6.6.1, with a cutoff of 500 eV, the Γ point alone, Gaussian smearing of 0.01 eV and a dipole correction. Each gas is one molecule in a box, at the same cutoff. The PAW datasets are VASP's Al, C_GW_new, F_GW_new, H_GW, I and O_GW_new, whose projectors are applied in real space on slabs. Structures were converged on r²SCAN+rVV10's own forces, to 0.03 eV/Å unless a doubt says otherwise, by our optimiser, in which a learned potential only chooses the next point. Each energy is then a single point from a fresh start, with its total moment held at a whole number. Where a closed shell on a slab had orbitals that polarise easily, or a narrow gap, a start with opposed moments was tried too, and a triplet if that won, if the gap was narrow or, in r²SCAN+rVV10, if one atom had filled and empty levels close together. A molecule with a small gap was tried at other total moments. Other methods began from r²SCAN+rVV10's moments, and on a slab kept an open shell's total. The lowest state is given, and that search can miss a lower one. The values in HSE06-D3(BJ), rev-vdW-DF2 and RPBE are such single points on r²SCAN+rVV10's structures, and not those methods' own minima or saddles. RPBE has no dispersion term, so can put a state that dispersion binds, as it does a large adsorbed molecule, far too high. Short launches in RPBE start each run, seed its spins, and print the charges of r²SCAN+rVV10's orbitals, which they then hold still. Their energies and forces, of which VASP can warn, aren't used. HSE06's exact exchange is on VASP's coarser grid (PRECFOCK = Fast), which by an estimate puts about 1% of such cases off by 0.02 to 0.05 eV, or over 10% of a small value.", "search": "Paths were searched with the potential PET-MAD (PET-MAD-S 1.6, learned from r²SCAN without spin), with D3(BJ) added. From 16 choices of reacting atoms it relaxed 112 poses with the bonds half made, tried to climb from 18 of them to saddles, and drove the bonds from 10 other starts, and found 18 paths, repeats included. 3 of the lowest paths were then tried in DFT. The record gives one that runs downhill from the gas if there is one, and otherwise the lowest, preferring those without side reactions. Each saddle has a negative curvature in DFT, and was followed down on both sides. A lower path, or another reaction altogether, may exist. Any barrier between the gas and the path's start wasn't searched for in DFT. Beside those counts, a second search from 40 new starts, with another learned potential, offered DFT no further path. The lowest product was sought from poses of the whole gas, and then by 201 relaxations in another learned potential, with the fragments set down at random sites or as in like cases' products. DFT relaxed 3 of the forms that those searches gave. The times that are listed leave out those searches' runs on the potentials.", "zero_point_terms": "They are harmonic, from the vibrations of 11 atoms at and around the reacting bonds, with all the others held. DFT's are from central differences of 0.03 Å, which soften the turning of an X–H, so that a free H₂'s or HF's reads up to about 200i cm⁻¹. "}, "known_errors": ["This sort of step hasn't been checked against measurements. Where 17 saddles from the same search were set against experiments, mostly for small molecules on silicon and metals, r²SCAN+rVV10's energy from the gas was off by 0.38 eV on average (70% of their mean size), and too low in 16. These checks, and any counts of repeated searches, are from calculations in our DFT code, another code. The quickest 26 of 28 steps that were searched afresh in both codes had the same sort of outcome, though in one a search found only a part of the path. Their r²SCAN+rVV10 barriers and other energies differed by a mean 0.018 eV (under 2%), and by at most 0.05 eV but for two reaction energies (0.13 and 0.28 eV), whose searches probably found different products. The other 2 weren't compared.", "In a random 44 steps with a whole barrier, a harder search from another seed moved that by a mean 0.04 eV (3%), and lowered no highest saddle by over 0.05 eV, but in two it found only a barrier 0.3 or 0.5 eV (5 or 48%) higher. Of eight with a partial or stray path, it lowered one by 1.05 eV (75% of those barriers' mean). Of 11 with no barrier, it gave a saddle in one. ", "Energies are electronic ones, extrapolated to no smearing, with no zero-point, thermal or entropy terms and no spin–orbit coupling. They hold for this slab and coverage, and the slab's size wasn't varied for this case.", "The usual search tries only some starts, at nearby pairs of sites, so for a dissociation it can miss a much easier route, such as an attack from another side or by a farther atom."], "doubts": ["This is one patch of 1.1 nm² of one glass, whose sites differ from each other and from other patches'.", "Some of these results are doubtful; see the notes after them."], "reacting_bonds": {"mechanism_searched": "One C–I bond parts. The halves were drawn towards open atoms of the surface, but are free to end anywhere, or to part further.", "site_and_mechanism": "with I drawn to Al and C to O", "bonds_to_break": ["I104–C100"], "pairs_that_the_search_drew_together": ["Al75–I104", "O77–C100"]}, "outcome": "One saddle was found on the path. The lowest product found with no other bond of the gas parted is another form of CF₃ (on 1 O) + I (on 1 Al).", "values": [{"quantity": "barrier", "definition": "The energy of the saddle less that of the adsorbed complex. The path itself starts 0.07 eV above the latter, and no barrier between those two was calculated.", "eV": {"r²SCAN+rVV10": 1.3, "HSE06-D3(BJ)": 1.52, "rev-vdW-DF2": 1.28, "RPBE": 1.59}, "agreement": "The slab's 3 methods with dispersion span 0.24 eV, or 18% of r²SCAN+rVV10's value.", "zero_point_term_to_add_eV": {"r²SCAN+rVV10": -0.01}}, {"quantity": "saddle's energy from the gas", "definition": "The energy of the saddle less that of the reactants apart. It's negative where the saddle lies below the gas's level.", "eV": {"r²SCAN+rVV10": 0.72, "HSE06-D3(BJ)": 0.93, "rev-vdW-DF2": 0.77, "RPBE": 1.53}, "agreement": "The slab's 3 methods with dispersion agree on the sign, and span 0.21 eV, or 29% of r²SCAN+rVV10's value. RPBE, without dispersion, has the same sign as r²SCAN+rVV10.", "zero_point_term_to_add_eV": {"r²SCAN+rVV10": 0.0}}, {"quantity": "reverse barrier", "definition": "The energy of the saddle less that of the path's end.", "eV": {"r²SCAN+rVV10": 2.58, "HSE06-D3(BJ)": 2.87, "rev-vdW-DF2": 2.38, "RPBE": 2.35}, "agreement": "The slab's 3 methods with dispersion span 0.49 eV, or 19% of r²SCAN+rVV10's value.", "zero_point_term_to_add_eV": {"r²SCAN+rVV10": -0.03}}, {"quantity": "adsorption energy", "definition": "The energy of the adsorbed complex less that of the reactants apart. It's negative where the gas binds, before it reacts. Only places near the reacting sites were searched.", "eV": {"r²SCAN+rVV10": -0.57, "HSE06-D3(BJ)": -0.6, "rev-vdW-DF2": -0.51, "RPBE": -0.06}, "agreement": "The slab's 3 methods with dispersion agree on the sign, and span 0.09 eV, or 16% of r²SCAN+rVV10's value. RPBE, without dispersion, has the same sign as r²SCAN+rVV10.", "zero_point_term_to_add_eV": {"r²SCAN+rVV10": 0.01}}, {"quantity": "reaction energy", "definition": "The energy of the path's end less that of the reactants apart. It's negative where the step releases energy. The product is the minimum in which this path ends, and may not be the lowest.", "eV": {"r²SCAN+rVV10": -1.86, "HSE06-D3(BJ)": -1.94, "rev-vdW-DF2": -1.61, "RPBE": -0.81}, "agreement": "The slab's 3 methods with dispersion agree on the sign, and span 0.33 eV, or 18% of r²SCAN+rVV10's value. RPBE, without dispersion, has the same sign as r²SCAN+rVV10.", "zero_point_term_to_add_eV": {"r²SCAN+rVV10": 0.03}}, {"quantity": "reaction energy to the lowest product found", "definition": "The energy of the same bond's splitting, to the lowest product of a separate search over sites and conformers, which a learned potential proposed and DFT relaxed. No path to that product was calculated. This case's series take this value. In it C100 is bonded to F101, F102, O71 and F103; I104 is bonded to Al75. The lowest product also has O50–Al88 and O56–Al88 formed, and O67–Al75 parted, which its energy includes.", "eV": {"r²SCAN+rVV10": -2.93, "HSE06-D3(BJ)": -2.99, "rev-vdW-DF2": -2.69, "RPBE": -1.89}, "agreement": "The slab's 3 methods with dispersion agree on the sign, and span 0.30 eV, or 10% of r²SCAN+rVV10's value. RPBE, without dispersion, has the same sign as r²SCAN+rVV10."}], "rate_constants": {"about": "log₁₀ of rates in s⁻¹ over one saddle at one site, by harmonic transition-state theory. Each takes its method's energies, and r²SCAN+rVV10's quantum vibrations of the atoms that the zero-point terms cover, with those under 50 cm⁻¹ raised to that. The spread is that of the methods with dispersion. It isn't the whole error, since tunnelling, other paths, anharmonic motion and the other atoms' entropy are left out. None is given where a barrier is too low for the theory, or from a molecule that the method binds by under 3kT. They haven't been checked against measurements, and aren't rates of growth or etching.", "tables": [{"of": "From the gas over the saddle. It's for a free site and an ideal gas at 1 Torr, and holds while adsorbed molecules mostly desorb again. None is given where they would mostly fill the site.", "rates": [{"celsius": 25, "log10_per_second": {"r²SCAN+rVV10": -12.1, "HSE06-D3(BJ)": -15.6, "rev-vdW-DF2": -12.8, "RPBE": -25.8}, "spread_in_decades": 3.5}, {"celsius": 250, "log10_per_second": {"r²SCAN+rVV10": -6.3, "HSE06-D3(BJ)": -8.3, "rev-vdW-DF2": -6.7, "RPBE": -14.1}, "spread_in_decades": 2.0}, {"celsius": 600, "log10_per_second": {"r²SCAN+rVV10": -3.0, "HSE06-D3(BJ)": -4.2, "rev-vdW-DF2": -3.3, "RPBE": -7.7}, "spread_in_decades": 1.2}]}, {"of": "From the adsorbed complex over the saddle. The molecule can desorb instead, so this doesn't rank gases by how readily they react.", "rates": [{"celsius": 25, "log10_per_second": {"r²SCAN+rVV10": -9.5, "HSE06-D3(BJ)": -13.4, "rev-vdW-DF2": -9.2, "RPBE": null}, "spread_in_decades": 4.2}, {"celsius": 250, "log10_per_second": {"r²SCAN+rVV10": -0.1, "HSE06-D3(BJ)": -2.3, "rev-vdW-DF2": 0.1, "RPBE": null}, "spread_in_decades": 2.4}, {"celsius": 600, "log10_per_second": {"r²SCAN+rVV10": 5.0, "HSE06-D3(BJ)": 3.7, "rev-vdW-DF2": 5.1, "RPBE": null}, "spread_in_decades": 1.4}]}, {"of": "Backwards from the path's end over the saddle. ", "rates": [{"celsius": 25, "log10_per_second": {"r²SCAN+rVV10": -30.3, "HSE06-D3(BJ)": -35.1, "rev-vdW-DF2": -26.8, "RPBE": -26.3}, "spread_in_decades": 8.3}, {"celsius": 250, "log10_per_second": {"r²SCAN+rVV10": -11.5, "HSE06-D3(BJ)": -14.3, "rev-vdW-DF2": -9.6, "RPBE": -9.2}, "spread_in_decades": 4.7}, {"celsius": 600, "log10_per_second": {"r²SCAN+rVV10": -1.5, "HSE06-D3(BJ)": -3.2, "rev-vdW-DF2": -0.3, "RPBE": -0.1}, "spread_in_decades": 2.9}]}]}, "states": {"about": "All of these are r²SCAN+rVV10's, unless a key names another method. An atom's number is its place in the cell, and a bonded neighbour is any atom within about 1.3 times the sum of the covalent radii, which at a saddle can be a mere contact. Energies count from the surface before the step, with any arriving gas far away. An imaginary wavenumber is from DFT's curvature along a direction that the optimiser's model gave, so its size is roughly a lower limit. Stiff vibrations are the harmonic ones above 1300 cm⁻¹, of the atoms around the reacting bonds alone. A slab's gap and edges are those of the whole thin slab at its k-points, surface states and underside included, so they aren't the material's own. Where a molecule has no bound empty level, its LUMO is a state of its box. The dipole is the whole cell's, and is positive where its positive end is on top. Bader's charges are from VASP's smooth valence density, in basins that critic2 found, and in tests lay up to 0.23 e from those of our DFT code (about 6% of Si's, and 10% of H's). ", "in_order": [{"state": "the surface before the step", "is": "a minimum", "bonded_neighbours_Å": {"Al75": "O77 1.69, O90 1.70, O79 1.79, O67 1.87", "O77": "Al84 1.68, Al75 1.69"}, "bader_charges_e": {"Al75": 2.47, "O77": -1.62}, "gap_eV": {"r²SCAN+rVV10": 4.3, "HSE06-D3(BJ)": 5.36}, "band_edges_from_the_vacuum_eV": {"r²SCAN+rVV10": {"highest_filled": -7.2, "lowest_empty": -2.9}, "HSE06-D3(BJ)": {"highest_filled": -8.05, "lowest_empty": -2.69}}, "dipole_e_Å": -0.66}, {"state": "the arriving gas", "is": "a molecule of CIF₃", "lengths_Å": {"I104–C100": 2.16}, "bonded_neighbours_Å": {"C100": "F102 1.33, F103 1.33, F101 1.33, I104 2.16", "I104": "C100 2.16"}, "bader_charges_e": {"C100": 1.85, "I104": 0.13}, "homo_lumo_gap_eV": {"r²SCAN+rVV10": 4.69, "HSE06-D3(BJ)": 5.58}}, {"state": "the adsorbed complex", "is": "a minimum off the path, the lowest that was found with the gas whole, which may lie at another site", "energy_eV": -0.57, "lengths_Å": {"I104–C100": 2.19, "I104–Al88": 2.84, "I104–O71": 3.29}, "bonded_neighbours_Å": {"O71": "Al88 1.68, Al89 1.78", "Al88": "O71 1.68, O82 1.69, O61 1.78, I104 2.84", "C100": "F102 1.32, F103 1.33, F101 1.33, I104 2.19", "I104": "C100 2.19, Al88 2.84"}, "bader_charges_e": {"O71": -1.61, "Al88": 2.44, "C100": 1.89, "I104": 0.09, "sum over the atoms from the gas": 0.01}, "gap_eV": {"r²SCAN+rVV10": 3.48, "HSE06-D3(BJ)": 4.67}, "dipole_e_Å": -0.25, "other_bonds_since_the_reactants": "Al88–I104 formed"}, {"state": "the path's start", "is": "a minimum", "energy_eV": -0.5, "lengths_Å": {"I104–C100": 2.19, "Al75–I104": 3.09, "O77–C100": 3.15}, "other_bonds_since_the_reactants": "Al63–O77 formed"}, {"state": "the saddle", "is": "a saddle", "energy_eV": 0.72, "lengths_Å": {"I104–C100": 3.01, "Al75–I104": 2.6, "O77–C100": 3.23}, "imaginary_wavenumber_per_cm": 450, "stiff_vibrations_per_cm": [1526, 1571], "bonded_neighbours_Å": {"Al75": "O90 1.71, O77 1.76, O79 1.79, I104 2.60", "O77": "Al84 1.71, Al75 1.76, Al63 2.21", "C100": "F103 1.25, F102 1.26, F101 1.26", "I104": "Al75 2.60"}, "bader_charges_e": {"Al75": 2.42, "O77": -1.66, "C100": 2.56, "I104": -0.62, "sum over the atoms from the gas": 0.01}, "gap_eV": {"r²SCAN+rVV10": 1.95, "HSE06-D3(BJ)": 3.12}, "dipole_e_Å": -0.15, "other_bonds_since_the_reactants": "Al63–O77 formed, and O67–Al75 parted"}, {"state": "the path's end", "is": "a minimum", "energy_eV": -1.86, "lengths_Å": {"I104–C100": 5.1, "Al75–I104": 2.47, "O77–C100": 4.68}, "bonded_neighbours_Å": {"Al75": "O90 1.75, O77 1.79, O79 1.83, I104 2.47", "O77": "Al84 1.69, Al75 1.79, Al63 2.20", "C100": "F102 1.32, F101 1.32, F103 1.36, O82 1.37", "I104": "Al75 2.47"}, "bader_charges_e": {"Al75": 2.41, "O77": -1.66, "C100": 2.52, "I104": -0.74, "sum over the atoms from the gas": -0.21}, "gap_eV": {"r²SCAN+rVV10": 3.31, "HSE06-D3(BJ)": 3.96}, "dipole_e_Å": -1.17, "other_bonds_since_the_reactants": "O50–Al88, O56–Al88, Al63–O77 and O82–C100 formed, and Al40–O50 and O67–Al75 parted"}]}, "structures": {"about": "Positions in Å of the reacting groups and the atoms that hold them, with the vacuum along +z. The minima and saddles are r²SCAN+rVV10's. The slab is periodic in its plane, so two bonded atoms may be printed a cell apart.", "the path's start": "Al63 10.84 1.29 13.65; O67 7.57 2.71 13.48; Al75 8.83 2.63 14.89; O77 9.09 0.90 14.82; O79 10.42 2.95 14.15; O82 11.65 -2.55 15.58; Al84 7.96 -0.09 14.01; O90 8.69 4.25 15.38; C100 10.75 0.33 17.43; F101 11.50 0.02 18.48; F102 9.90 -0.64 17.20; F103 11.55 0.51 16.38; I104 9.68 2.20 17.84", "the saddle": "Al63 10.86 1.31 13.61; O67 7.54 2.88 13.30; Al75 9.33 2.58 15.55; O77 9.09 0.97 14.89; O79 10.58 2.91 14.31; O82 11.63 -2.55 15.63; Al84 7.95 0.01 14.06; O90 8.71 4.17 15.41; C100 10.97 -0.68 16.93; F101 11.48 -1.14 17.99; F102 9.79 -1.02 16.64; F103 11.68 0.00 16.16; I104 9.99 1.96 17.99", "the path's end": "Al63 10.90 1.35 13.66; O67 7.60 3.06 13.17; Al75 9.42 2.63 15.69; O77 9.09 1.07 14.89; O79 10.63 2.93 14.35; O82 11.57 -2.63 15.40; Al84 7.96 0.05 14.14; O90 8.69 4.18 15.33; C100 11.55 -2.45 16.76; F101 11.22 -3.55 17.42; F102 10.74 -1.47 17.11; F103 12.82 -2.12 17.13; I104 10.06 2.26 18.05"}, "notes_on_the_results": {"doubts": ["By the path's end, Al40–O50 parted too. The search didn't ask for that, and the energies include it."]}, "run_times": ["search for the step's paths with the learned potential PET-MAD and D3(BJ) (104 atoms): 1,829 s on 16 vCPUs (AMD EPYC).", "starts for a second search with the learned potential PET-MAD and D3(BJ) (104 atoms): 364 s on 8 vCPUs (AMD EPYC).", "searches for saddles and their ends with a learned potential, and not DFT (104 atoms): 76 s on one shared H100.", "r²SCAN+rVV10 relaxation in VASP, with the learned potential PET-MAD choosing the steps, 7 runs (99 to 104 atoms): 219 to 948 s each on 32 vCPUs (AMD EPYC, Intel Xeon).", "r²SCAN+rVV10 single point in VASP, after a rough start in RPBE, 10 runs (99 to 104 atoms): 165 to 686 s each on 32 vCPUs (AMD EPYC, Intel Xeon).", "r²SCAN+rVV10 relaxation of a molecule in VASP, with the learned potential PET-MAD choosing the steps (5 atoms): 181 s on 8 vCPUs (AMD EPYC).", "r²SCAN+rVV10 single point of a molecule in VASP, after a rough start in RPBE (5 atoms): 87 s on 8 vCPUs (Intel Xeon).", "r²SCAN+rVV10 search for saddles and their ends in VASP, with the learned potential PET-MAD choosing the steps (104 atoms): 3,825 s on 32 vCPUs (Intel Xeon).", "rev-vdW-DF2 single point in VASP, after a rough start in RPBE, 5 runs (99 to 104 atoms): 117 to 346 s each on 16 vCPUs (AMD EPYC, Intel Xeon).", "RPBE single point in VASP, after a rough start in RPBE, 5 runs (99 to 104 atoms): 97 to 222 s each on 16 vCPUs (AMD EPYC, Intel Xeon).", "HSE06-D3(BJ) single point in VASP, after a rough start in RPBE, 5 runs (99 to 104 atoms): 230 to 1,103 s each on 32 vCPUs (AMD EPYC, Intel Xeon).", "rev-vdW-DF2 single point of a molecule in VASP, after a rough start in RPBE (5 atoms): 42 s on 8 vCPUs (AMD EPYC).", "RPBE single point of a molecule in VASP, after a rough start in RPBE (5 atoms): 22 s on 8 vCPUs (AMD EPYC).", "HSE06-D3(BJ) single point of a molecule in VASP, after a rough start in RPBE (5 atoms): 36 s on 8 vCPUs (AMD EPYC).", "r²SCAN+rVV10 force constants by finite differences in VASP, 4 runs (99 to 104 atoms): 1,789 to 5,794 s each on 32 vCPUs (AMD EPYC, Intel Xeon).", "r²SCAN+rVV10 force constants by finite differences in VASP (5 atoms): 777 s on 8 vCPUs (AMD EPYC)."]}